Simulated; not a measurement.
{"formula": "Hf3Au", "space_group": "Pm-3n", "property": "plasma frequency and Fermi velocity", "method": {"name": "r²SCAN", "program": "The DFT code and BoltzTraP2 26.3.1", "known_error": "In our tests on 28 metals, its plasma frequencies missed the measured ones by 13% in the median and were mostly too high, most of all in the magnets Fe and FeSn, at 1.7 and 2.6 times the measured."}, "notes": ["BoltzTraP2 interpolated the bands from 60 irreducible k-points. The sums over the Fermi surface are at 300 K, without spin–orbit coupling. The plasma frequency is Drude's, unscreened. All electrons are taken to have one mean free path λ, which isn't calculated. Correlations that make electrons heavier are left out."], "structure": {"cell": {"a": 5.44}, "sites": [["Hf", "6c", 0.25, 0, 0.5], ["Au", "2a", 0, 0, 0]], "relaxed_in": "r²SCAN", "starting_structure": "a calculated one from the Open Quantum Materials Database"}, "values": {"plasma_frequency_eV": 3.88, "rms_fermi_velocity_1e5_m_per_s": 4.01, "resistivity_times_mean_free_path_1e-16_ohm_m2": 14.0}, "ground_state": {"method": "r²SCAN", "program": "dft", "energy_above_hull_meV_per_atom": 51, "magnetic_order": "none"}, "notes_on_the_results": {"notes": ["On their own k-mesh, these sums have 0.72 states per eV and atom at the Fermi level."]}, "run_times": {"this_property": ["r²SCAN single point with band energies, 2 runs (8 atoms, 7×7×7 k-mesh): 15 s (bands at 28 k-points) and 20 s (bands at 60 k-points) on 4 vCPUs (Intel Xeon).", "r²SCAN single point with band energies (8 atoms, 7×7×7 k-mesh, bands at 320 k-points): 15 s on 16 vCPUs (AMD EPYC).", "BoltzTraP2, band interpolation and Boltzmann transport, 2 runs (8 atoms, 7 bands): 4 s (28 irreducible k-points) and 4 s (60 irreducible k-points) on 4 vCPUs (AMD EPYC).", "Together these used 6.9 vCPU-minutes."]}}